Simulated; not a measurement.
{"formula": "La3In2Ge", "space_group": "P-3m1", "property": "electric field gradients and quadrupole couplings", "method": {"name": "r²SCAN", "program": "dft", "known_error": "In our tests on 74 crystals, 83 quadrupole couplings of various elements lay typically 10% from the measured ones, and within 25% four times in five, though small ones can be far off."}, "notes": ["The gradients are for atoms at rest. Vzz is the tensor's principal value of largest size. A coupling is the size of eQVzz/h, for the isotope's tabulated quadrupole moment Q (Stone, IAEA, INDC(NDS)-0833, 2021). A site's number counts its element's sites in the structure's order.", "Spin–orbit coupling is left out, which can move the gradients at and beside In. In our tests it moved some heavy elements' by next to nothing, and Bi's in Bi₂Se₃ by over half."], "caution": "Some of these results are doubtful; see the notes after them.", "structure": {"cell": {"a": 5.453, "c": 6.806}, "sites": [["La", "1a", 0, 0, 0], ["La", "2d", "1/3", "2/3", 0.3776], ["In", "2d", "1/3", "2/3", 0.871], ["Ge", "1b", 0, 0, 0.5]], "relaxed_in": "r²SCAN", "starting_structure": "a calculated one from the Alexandria database"}, "values": {"sites": {"La1": {"Vzz_1e21_V_per_m2": 0.97, "asymmetry": 0.0, "isotope": "139La", "quadrupole_coupling_size_MHz": 4.83, "highest_NQR_line_MHz": 1.04}, "La2": {"Vzz_1e21_V_per_m2": -2.5, "asymmetry": 0.0, "isotope": "139La", "quadrupole_coupling_size_MHz": 12.5, "highest_NQR_line_MHz": 2.67}, "In": {"Vzz_1e21_V_per_m2": -5.35, "asymmetry": 0.0, "Vzz_axis": "along c (towards a neighbouring La)", "isotope": "115In", "quadrupole_coupling_size_MHz": 99.9, "highest_NQR_line_MHz": 16.7}, "Ge": {"Vzz_1e21_V_per_m2": 8.29, "asymmetry": 0.0, "isotope": "73Ge", "quadrupole_coupling_size_MHz": 39.3, "highest_NQR_line_MHz": 6.55}}}, "ground_state": {"method": "r²SCAN", "program": "dft", "energy_above_hull_meV_per_atom": 107, "magnetic_order": "none"}, "notes_on_the_results": {"notes": ["By Löwdin's projections, In's p orbital along the axis of Vzz holds 0.75 electrons, and the two across it 0.68 each on average. These counts move charge from anions to cations, so they compare only between sites with like neighbours, and to about 0.03 electron. In our tests an imbalance of under 0.2 electron followed the gradient poorly.", "At La1, La2 and Ge, a coarser mesh of k-points may change the gradient by up to a quarter, or by 0.04 × 10²¹ V/m² where it is small."]}, "run_times": {"this_property": ["r²SCAN single point with electric field gradients (6 atoms, 2,304 k-points): 12 s on 16 vCPUs (AMD EPYC).", "r²SCAN single point with electric field gradients (6 atoms, 1,152 k-points): 21 s on 4 vCPUs (AMD EPYC).", "r²SCAN single point (6 atoms, 486 k-points): 17 s on 4 vCPUs (AMD EPYC).", "Together these used 5.7 vCPU-minutes."]}}